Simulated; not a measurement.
{"formula": "Y2Pd4InSi3", "space_group": "P-4m2", "property": "relaxed structure and formation energy", "method": {"name": "r²SCAN", "program": "dft", "known_error": "On alloys and other crystals with few anions or none in our tests, it missed measured formation enthalpies by 0.05 eV per atom and volumes by 1.5% on average. Its competing phases and elements may have used any of our builds. Put on one zero, their energies agreed within 0.13 meV per atom in nine of ten, but about one magnetic run in fifty ended in another state."}, "notes": ["The hull is built from a list of measured and predicted phases of these elements, in the same method. Most of those were relaxed by a learned potential and then loosely by DFT, which in a few left the potential's cell as it was.", "In our tests the cohesive energies of 22 transition metals missed by 0.4 eV per atom on average, and a compound carries its elements' errors in proportion.", "The states at the Fermi level are averaged over about 0.1 eV.", "A label such as Pd1 counts that element's sites, in the structure's order.", "Our list of phases has no other structure of this formula, so none was compared."], "structure": {"cell": {"a": 4.147, "c": 10.528}, "sites": [["Y", "2g", 0, 0.5, 0.2393], ["Pd", "1a", 0, 0, 0], ["Pd", "1b", 0.5, 0.5, 0], ["Pd", "2g", 0, 0.5, 0.6519], ["In", "1c", 0.5, 0.5, 0.5], ["Si", "1d", 0, 0, 0.5], ["Si", "2g", 0, 0.5, 0.8746]], "relaxed_in": "r²SCAN", "before_relaxation": {"source": "a guess, made by putting other elements into a known structure and scaling its cell", "space_group": "P-4m2", "cell": {"a": 4.238, "c": 10.214}, "sites": [["Y", "2g", 0, 0.5, 0.2503], ["Pd", "1a", 0, 0, 0], ["Pd", "1b", 0.5, 0.5, 0], ["Pd", "2g", 0, 0.5, 0.6339], ["In", "1c", 0.5, 0.5, 0.5], ["Si", "1d", 0, 0, 0.5], ["Si", "2g", 0, 0.5, 0.8683]]}}, "values": {"formation_energy_eV_per_atom": -0.861, "energy_above_hull_meV_per_atom": 67, "cohesive_energy_eV_per_atom": 4.97, "band_gap_eV": 0.0, "states_at_fermi_level_per_eV_per_atom": 0.47, "unenhanced_sommerfeld_coefficient_mJ_per_K2_per_mol_of_atoms": 1.1, "density_g_per_cm3": 7.36, "volume_Å3_per_atom": 18.1, "magnetic_order": "none", "dimensions_of_bonding": 3, "is_polar": false, "nearest_neighbours_Å": {"Pd–Si": 2.34, "Pd–In": 2.62, "Y–Pd": 3.15}, "neighbours": {"Y": "8 Pd (4 at 3.15 and 4 at 3.26 Å), 6 Si (4 at 3.17 and 2 at 3.44 Å) and 2 In at 3.44 Å [1 more Si at 3.84 Å]", "Pd1 and Pd2": "4 Si at 2.46 Å, 4 Pd at 2.93 Å and 4 Y at 3.26 Å", "Pd3": "3 Si (1 at 2.34 and 2 at 2.62 Å), 2 In at 2.62 Å and 4 Y at 3.15 Å", "In": "4 Pd at 2.62 Å, 4 Si at 2.93 Å and 4 Y at 3.44 Å [distorted cuboctahedron]", "Si1": "4 Pd at 2.62 Å, 4 In at 2.93 Å and 4 Y at 3.44 Å [distorted cuboctahedron]", "Si2": "5 Pd (1 at 2.34 and 4 at 2.46 Å) and 4 Y at 3.17 Å"}, "shortest_distances_of_other_pairs_Å": {"Si–Si": 3.95}, "lowest_mixture_of_other_formulas": [{"formula": "YPd2Si2", "space_group": "I4/mmm", "share_of_atoms": 0.75, "formation_energy_eV_per_atom": -0.976, "structure_is_from": "the Materials Project"}, {"formula": "YPd3In2", "space_group": "Pnma", "share_of_atoms": 0.15, "formation_energy_eV_per_atom": -0.791, "structure_is_by_analogy": true}, {"formula": "YPdIn2", "space_group": "I4mm", "share_of_atoms": 0.1, "formation_energy_eV_per_atom": -0.771, "structure_is_by_analogy": true}], "energy_above_that_mixture_meV_per_atom": 67}, "notes_on_the_results": {"notes": ["DFT reaches this structure both by itself and after a learned potential has taken the relaxation's first steps. No distortion of lower symmetry was looked for, except any that an order of spins or orbitals brings, so the crystal may be unstable against one.", "The formation energy is relative to hcp Y (ferromagnetic in r²SCAN, unlike the real metal; the moments lower that metal by about 40 meV per Y atom), fcc Pd (ferromagnetic in r²SCAN, unlike the real metal; the moments lower that metal by about 10 meV per Pd atom), tetragonal In and diamond Si.", "No lower state came from starting with parallel or opposed spins."]}, "run_times": {"relaxation_and_ground_state": ["The learned potential PET-MAD, first guess at the structure, which DFT may not use (10 atoms): 14 s on 4 vCPUs (AMD EPYC).", "r²SCAN single point, 10 runs (10 atoms): from 9 s (256 k-points, light settings) to 23 s (486 k-points) on 4 vCPUs (AMD EPYC), summing to 2.7 min.", "r²SCAN single point, 3 runs (20 atoms, spin-polarised, light settings): from 20 s (98 k-points) to 31 s (128 k-points) on 16 vCPUs (AMD EPYC), summing to 72 s.", "r²SCAN relaxation, 2 runs (10 atoms): 22 s (100 k-points, 6 steps) and 27 s (200 k-points, 5 steps) on 4 vCPUs (AMD EPYC).", "r²SCAN relaxation (10 atoms, 486 k-points, 4 steps): 13 s on 16 vCPUs (AMD EPYC).", "r²SCAN single point with band energies (10 atoms, 256 k-points, bands at 126 k-points): 12 s on 16 vCPUs (AMD EPYC).", "Together these used 41 vCPU-minutes."]}}